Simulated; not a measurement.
{"formula": "Tl4OBr2", "space_group": "P2_1/m", "property": "electric field gradients and quadrupole couplings", "method": {"name": "r²SCAN+rVV10", "program": "dft", "known_error": "In our tests on 74 crystals, 83 quadrupole couplings of various elements lay typically 10% from the measured ones, and within 25% four times in five, though small ones can be far off."}, "notes": ["The gradients are for atoms at rest. Vzz is the tensor's principal value of largest size. A coupling is the size of eQVzz/h, for the isotope's tabulated quadrupole moment Q (Stone, IAEA, INDC(NDS)-0833, 2021). A site's number counts its element's sites in the structure's order.", "Spin–orbit coupling is left out, which can move the gradients at and beside Tl. In our tests it moved some heavy elements' by next to nothing, and Bi's in Bi₂Se₃ by over half.", "We haven't compared a gradient at Tl1, Tl2 and Tl3 with measurement, so the known error doesn't cover it.", "The remaining notes are on the crystal's structure and ground state.", "The gap in r²SCAN+rVV10 is typically 20 to 30% too narrow, by our tests.", "With spin–orbit coupling a gap in r²SCAN+rVV10 is usually too narrow, so it needn't be nearer the real one than the gap without."], "caution": "Some of these results are doubtful; see the notes after them.", "values": {"sites": {"Tl1": {"Vzz_1e21_V_per_m2": -38.7, "asymmetry": 0.26}, "Tl2": {"Vzz_1e21_V_per_m2": -52.8, "asymmetry": 0.1}, "Tl3": {"Vzz_1e21_V_per_m2": -41.7, "asymmetry": 0.04}, "O": {"Vzz_1e21_V_per_m2": -0.88, "asymmetry": 0.9, "isotope": "17O", "quadrupole_coupling_size_MHz": 0.542, "highest_NQR_line_MHz": 0.146}, "Br1": {"Vzz_1e21_V_per_m2": -5.39, "asymmetry": 0.24, "Vzz_axis": "towards a neighbouring Tl", "isotope": "79Br", "quadrupole_coupling_size_MHz": 40.2, "highest_NQR_line_MHz": 20.3}, "Br2": {"Vzz_1e21_V_per_m2": -2.65, "asymmetry": 0.54, "Vzz_axis": "at 26° to its shortest bond (to Tl)", "isotope": "79Br", "quadrupole_coupling_size_MHz": 19.8, "highest_NQR_line_MHz": 10.4}}}, "structure": {"cell": {"a": 6.526, "b": 6.851, "c": 10.238, "beta": 115.25}, "sites": [["Tl", "2e", 0.1673, 0.25, 0.4574], ["Tl", "2e", 0.1475, 0.25, 0.8433], ["Tl", "4f", 0.3759, 0.0017, 0.2082], ["O", "2e", 0.3543, 0.25, 0.7121], ["Br", "2e", 0.6996, 0.25, 0.0941], ["Br", "2e", 0.7121, 0.25, 0.5121]], "relaxed_in": "r²SCAN+rVV10", "starting_structure": "a calculated one from the Alexandria database"}, "ground_state": {"method": "r²SCAN+rVV10", "program": "dft", "energy_above_hull_meV_per_atom": 13, "magnetic_order": "none"}, "notes_on_the_results": {"notes": ["By Löwdin's projections, Br1's p orbital along the axis of Vzz holds 1.81 electrons, and the two across it 1.77 each on average; Br2's p orbital along the axis of Vzz holds 1.79 electrons, and the two across it 1.77 each on average. These counts move charge from anions to cations, so they compare only between sites with like neighbours, and to about 0.03 electron. In our tests an imbalance of under 0.2 electron followed the gradient poorly.", "Where the asymmetry is near 1, Vzz's sign and axis say little.", "The remaining notes are on the crystal's structure and ground state.", "The crystal's relaxation moved far from the starting structure."]}, "run_times": {"this_property": ["r²SCAN+rVV10 single point with electric field gradients (14 atoms, 90 k-points): 24 s on 16 vCPUs (Intel Xeon).", "r²SCAN+rVV10 single point (14 atoms, 90 k-points): 14 s on 16 vCPUs (Intel Xeon).", "Together these used 10 vCPU-minutes."]}}